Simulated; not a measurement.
{"formula": "Mg3HgSe4", "space_group": "Pmn2_1", "property": "Bader charges", "method": {"name": "r²SCAN+rVV10, with Bader's analysis of the density", "program": "our DFT code", "known_error": "In our tests on over 100 crystals, our DFT code's and VASP's mean charges of an element differed by 0.01 e in the median, and by about 0.3 e at most, in perchlorates, where our DFT code's match a calculation with all the electrons."}, "notes": ["A Bader charge is not an oxidation state: in a salt it's usually smaller, and in an alloy it also counts how the atoms share the space.", "Our own script averages the atoms' charges, and gives any maximum of the density on a bond between two like atoms of a non-metal or metalloid to those atoms.", "The values leave out spin–orbit coupling.", "The remaining notes are on the crystal's structure and ground state.", "The gap in r²SCAN+rVV10 is typically 20 to 30% too narrow, by our tests."], "structure": {"cell": {"a": 8.466, "b": 7.33, "c": 6.896}, "sites": [["Mg", "2a", 0, 0.1674, 0], ["Mg", "4b", 0.2496, 0.3337, 0.4996], ["Hg", "2a", 0, 0.833, 0.5028], ["Se", "2a", 0, 0.1767, 0.372], ["Se", "2a", 0, 0.8342, 0.8905], ["Se", "4b", 0.2425, 0.3378, 0.8718]], "relaxed_in": "r²SCAN+rVV10", "starting_structure": "a calculated one from the Alexandria database"}, "values": {"mean_charges_e": {"Mg": 1.65, "Hg": 0.45, "Se": -1.35}, "mean_basin_volumes_Å3": {"Mg": 6.8, "Hg": 26.7, "Se": 41.7}}, "ground_state": {"method": "r²SCAN+rVV10", "program": "our DFT code", "energy_above_hull_meV_per_atom": 30, "magnetic_order": "none"}, "run_times": {"this_property": ["Our DFT code, r²SCAN+rVV10 single point with Bader charges (16 atoms, 96 k-points): 21 s on 16 vCPUs (AMD EPYC)."]}}